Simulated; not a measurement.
{"series": "AlCl2F*, on the clean faces of conductors", "what_changes": "the face", "about": "These values are gathered from the members' own records, and the series may have further members that aren't given here. A pair of members is compared in the methods that have both. The methods disagree on it if two put it in opposite orders, each by more than any stated margin, and it's otherwise too close to tell if one is within that margin. Signs are counted likewise. A percentage is null where the mean size is within the margin. Agreement between methods doesn't show that they're right.", "quantities": [{"quantity": "the energy of AlCl2F(g) → AlCl2F*, in eV", "methods_and_checks": ["Plane-wave PAW DFT. rev-vdW-DF2 made the structures and vibrations, from starts that learned potentials proposed, and r²SCAN+rVV10, optB88-vdW and RPBE are single points on those structures. optB88-vdW is close kin to rev-vdW-DF2, so their agreement shows little, and RPBE has no dispersion, so it binds large fragments too weakly. A star marks what is adsorbed. Each fragment is alone in its cell on a clean face, where a film that grows is crowded and rough. Energies are electronic, with no zero-point energy unless they say so. Against 9 binding energies of H, O and small molecules on Ru, Rh and Ir, derived from measurements, the mean absolute error was 0.33 eV (29% of the mean size) in rev-vdW-DF2, 0.49 (43%) in r²SCAN+rVV10, 0.33 (29%) in optB88-vdW and 0.29 (25%) in RPBE. In rev-vdW-DF2, all of them were too strong. RPBE's error is mostly that of NH₃ and two alkanes, which it binds too weakly or not at all. In rev-vdW-DF2, 7 differences between them of over 0.2 eV (0.61 on average) were 25% off, and 100% had the right sign. So rev-vdW-DF2 missed our pass mark (0.2 eV and 25%, with differences under 50% off and 85% right in sign). Trends between faces are barely tested. No measured case had a halogen, a precursor or a large ligand, or was on Mo or a compound. In all 26 whole reactions that were checked against tabulated enthalpies (of metal halides, carbonyls and RuO₄), all four methods put the way from the gaseous precursor to the film too far uphill, by a mean 1.6 to 1.9 eV a molecule (47% to 57% of the mean size). Their spread doesn't show this error, and how it's shared among the steps is unknown."], "members": [{"member": "Al₃Ta(110)", "rev-vdW-DF2": -2.39, "r²SCAN+rVV10": -2.59, "optB88-vdW": -2.39, "RPBE": -1.61}, {"member": "Al₃Ti(110)", "rev-vdW-DF2": -2.13, "r²SCAN+rVV10": -2.29, "optB88-vdW": -2.13, "RPBE": -1.37}, {"member": "CoAl(110)", "note": "In DFT 1 of its 5 starts didn't stay whole, and the lowest of those became AlClF* + Cl*, so this minimum may be a high and short-lived one, whose energy is no guide to how strongly the face binds it.", "rev-vdW-DF2": -2.04, "r²SCAN+rVV10": -2.28, "optB88-vdW": -2.05, "RPBE": -1.12}, {"member": "D0₂₃-ZrAl₃(110)", "rev-vdW-DF2": -2.31, "r²SCAN+rVV10": -2.47, "optB88-vdW": -2.3, "RPBE": -1.55}, {"member": "IrAl(110)", "rev-vdW-DF2": -2.21, "r²SCAN+rVV10": -2.5, "optB88-vdW": -2.24, "RPBE": -1.31}, {"member": "NiAl(100)", "rev-vdW-DF2": -2.74, "r²SCAN+rVV10": -2.99, "optB88-vdW": -2.82, "RPBE": -1.98}, {"member": "NiAl(110)", "rev-vdW-DF2": -1.78, "r²SCAN+rVV10": -2.0, "optB88-vdW": -1.83, "RPBE": -0.95}, {"member": "Ni₂Al₃(10-11)", "rev-vdW-DF2": -2.58, "r²SCAN+rVV10": -2.75, "optB88-vdW": -2.67, "RPBE": -1.92}, {"member": "RhAl(110)", "note": "In DFT 1 of its 5 starts didn't stay whole, and the lowest of those became AlClF* + Cl*, so this minimum may be a high and short-lived one, whose energy is no guide to how strongly the face binds it.", "rev-vdW-DF2": -2.04, "r²SCAN+rVV10": -2.3, "optB88-vdW": -2.07, "RPBE": -1.15}, {"member": "γ-TiAl(110)", "rev-vdW-DF2": -2.12, "r²SCAN+rVV10": -2.32, "optB88-vdW": -2.12, "RPBE": -1.4}], "agreement": {"margin": 0.05, "all methods but RPBE": {"on_each_member's_sign": {"agree": 10, "disagree": 0}, "on_each_pair's_order": {"agree": 38, "disagree": 0, "too_close_to_tell": 7}}, "all methods": {"on_each_member's_sign": {"agree": 10, "disagree": 0}, "on_each_pair's_order": {"agree": 36, "disagree": 2, "too_close_to_tell": 7}}, "r²SCAN+rVV10 against rev-vdW-DF2": {"on_each_member's_sign": {"agree": 10, "disagree": 0}, "on_each_pair's_order": {"agree": 38, "disagree": 0, "too_close_to_tell": 7}, "mean_difference": -0.215, "mean_absolute_difference_as_percent_of_the_mean_size": 9.6, "mean_absolute_difference_in_changes_between_members_as_percent_of_their_mean_size": 16.3}, "optB88-vdW against rev-vdW-DF2": {"on_each_member's_sign": {"agree": 10, "disagree": 0}, "on_each_pair's_order": {"agree": 42, "disagree": 0, "too_close_to_tell": 3}, "mean_difference": -0.028, "mean_absolute_difference_as_percent_of_the_mean_size": 1.3, "mean_absolute_difference_in_changes_between_members_as_percent_of_their_mean_size": 12.3}, "RPBE against rev-vdW-DF2": {"on_each_member's_sign": {"agree": 10, "disagree": 0}, "on_each_pair's_order": {"agree": 41, "disagree": 2, "too_close_to_tell": 2}, "mean_difference": 0.798, "mean_absolute_difference_as_percent_of_the_mean_size": 35.7, "mean_absolute_difference_in_changes_between_members_as_percent_of_their_mean_size": 30.2}}}]}